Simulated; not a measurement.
{"material": "amorphous Ti₆₁Ta₃₃Nb₆ oxide", "nominal_atomic_percent": {"Nb": 1.88, "O": 68.7, "Ta": 10.33, "Ti": 19.09}, "how_its_cells_were_made": "The learned potential PET-MAD-S 1.6 cooled 6 melts of about 99 atoms (starting temperature 3800 to 4500 K) at 83 to 98 K/ps, with its pressure corrected to DFT's, to 45% of their starting temperature, and then to 300 K in a few ps. VASP, in r²SCAN+rVV10 without spin, then relaxed each glass's atoms and volume at 0 K. Springs kept the hot anions from pairing. So fast a quench leaves more disorder than a real glass has, and the composition may really crystallise or unmix.", "cell": "Number 3 of 6. One cell's values scatter about the glass's.", "atoms_in_the_cell": {"Nb": 2, "O": 68, "Ta": 10, "Ti": 19}, "structure": {"method": "A learned potential's quench, last relaxed in r²SCAN+rVV10 by our DFT code.", "cubic_cell_side_angstrom": 10.7, "positions_angstrom": {"Nb": [[5.36, 9.46, 9.5], [0.91, 0.93, 1.86]], "O": [[1.77, 3.7, 5.52], [2.27, 7.31, 7.06], [8.72, 2.77, 2.71], [7.88, 8.65, 1.18], [2.11, 4.11, 0.12], [8.63, 0.71, 1.19], [8.36, 3.0, 5.44], [3.83, 4.13, 3.9], [3.57, 9.3, 5.51], [4.27, 9.89, 0.15], [0.69, 2.66, 3.05], [4.07, 8.82, 2.44], [2.85, 6.39, 2.26], [2.25, 10.14, 1.69], [6.08, 6.59, 2.39], [3.91, 5.06, 6.6], [0.62, 8.03, 2.64], [6.11, 5.15, 4.44], [6.46, 4.24, 7.32], [9.4, 0.64, 9.42], [6.04, 0.21, 1.73], [2.75, 1.66, 2.37], [2.27, 7.51, 0.15], [0.04, 2.27, 0.47], [5.01, 2.31, 5.75], [8.16, 6.23, 5.63], [7.52, 0.54, 4.11], [0.4, 1.79, 7.95], [6.63, 5.0, 0.2], [4.37, 4.83, 1.28], [4.08, 8.66, 8.19], [4.52, 0.18, 3.79], [0.15, 10.38, 0.44], [5.73, 6.89, 7.11], [7.17, 10.04, 9.69], [6.01, 2.82, 2.54], [5.23, 3.43, 9.46], [3.8, 5.91, 9.38], [7.15, 2.54, 0.16], [8.57, 0.59, 6.72], [5.99, 7.74, 10.17], [9.06, 9.14, 4.72], [6.56, 8.41, 4.48], [9.17, 3.99, 10.22], [0.14, 10.69, 3.22], [4.41, 1.9, 0.57], [9.66, 8.44, 9.72], [10.05, 4.27, 7.02], [10.64, 1.95, 5.52], [2.93, 0.43, 7.08], [7.83, 5.87, 8.75], [8.16, 2.63, 8.52], [4.96, 0.63, 8.73], [0.26, 5.21, 1.78], [2.93, 2.86, 7.92], [4.22, 7.01, 4.36], [9.66, 6.93, 7.5], [7.66, 8.74, 7.16], [2.25, 1.17, 10.03], [0.92, 9.56, 5.8], [8.65, 6.72, 3.01], [0.17, 7.09, 4.85], [0.44, 5.71, 9.76], [5.82, 10.46, 6.11], [8.76, 6.43, 0.35], [2.58, 1.48, 4.98], [1.2, 9.69, 8.57], [10.12, 4.84, 4.31]], "Ta": [[9.34, 2.39, 6.92], [5.33, 4.13, 5.86], [3.93, 6.64, 7.71], [7.1, 4.1, 9.23], [7.64, 10.06, 5.74], [2.27, 9.26, 7.08], [7.32, 1.39, 2.5], [3.87, 1.97, 9.32], [4.11, 0.25, 1.9], [8.77, 9.77, 10.7]], "Ti": [[9.77, 3.05, 4.13], [5.56, 3.42, 0.88], [1.76, 2.21, 6.61], [10.02, 5.84, 6.1], [0.24, 4.28, 0.25], [10.41, 6.32, 3.11], [9.62, 6.62, 9.46], [4.69, 8.73, 4.19], [7.56, 6.97, 7.22], [4.25, 0.57, 5.64], [4.4, 5.66, 3.08], [7.07, 6.93, 0.76], [2.94, 5.68, 0.34], [2.3, 8.19, 1.75], [2.34, 2.95, 3.94], [7.14, 6.72, 3.98], [0.66, 0.48, 9.44], [8.91, 2.12, 10.44], [0.05, 9.03, 4.31]]}}, "density": {"method": "The volume that VASP's r²SCAN+rVV10 gave after the learned potential's quench.", "known_error": "It was 4% from the measured density (root mean square) in 45 oxide glasses and dense films.", "g_per_cm3": 5.41}, "thermal_conductivity": {"method": "Calculated by the harmonic theory of Allen and Feldman, in r²SCAN+rVV10 without spin, by our plane-wave PAW DFT code. That relaxed the cell's atoms again at its volume, to 0.003 eV/Å, and found its force constants by perturbation theory, at 500 eV and Γ. They were interpolated to 4×4×4 wavevectors, with the long-ranged forces of the Born charges. A mode's diffusivity sums its couplings to the others by the heat flux, and we gave that sum's delta function a Gaussian's standard deviation of 1.2 meV, which is four spacings of the lower half of the modes. The modes have Bose–Einstein statistics, and the structure is frozen at every temperature. Anharmonicity, the long free paths of sound waves, any electrons' heat and a film's interfaces are left out.", "known_error": "It usually reads low, and it failed its check on films. For about 55 bulk oxide glasses at room temperature, it gave a median 0.8 of the measured value, and 0.65 to 1.1 for eight in ten. About a quarter of those were measured as diffusivities, which we multiplied by our own heat capacities. For 19 oxide and nitride films the median was 0.8 too, but that range was 0.5 to 1.6, and it predicted the changes between one laboratory's films no better than assuming none. In–Zn and In–Ga–Zn oxides read 0.45 to 0.75, and no oxide of Hf or Zr could be checked. Other temperatures are nearly unchecked, and the cold values can be much lower still, as Si₃N₄'s was at 100 K.", "at_300_k_w_per_m_k": 0.889, "along_x_y_and_z_at_300_k_w_per_m_k": [0.888, 0.927, 0.852], "by_temperature_w_per_m_k": {"100 K": 0.404, "150 K": 0.584, "200 K": 0.718, "250 K": 0.816, "300 K": 0.889, "400 K": 0.983, "500 K": 1.04, "600 K": 1.07}}, "dielectric_response": {"method": "Perturbation theory in r²SCAN+rVV10 by our DFT code, on a shifted 2×2×2 mesh, with the ions' part from the harmonic modes at Γ. One soft mode can dominate that part in a cell.", "known_error": "These weren't themselves checked against measurements. In 356 oxide cells both constants were a median 2% above those of a method in VASP, whose static constant erred by about 25% against measured oxides. That one was 1.6 to 1.8 times too high for five of nine films with much La or Zr, and only 0.4 to 0.6 of the four highest measured constants, those of Nb₂O₅, SrTa₂O₆, LaLuO₃ and a bismuth borate.", "electronic_dielectric_constant": 5.01, "static_dielectric_constant": 23.0, "mean_born_charges_e": {"Nb": 6.32, "O": -2.59, "Ta": 6.6, "Ti": 5.11}}, "run_times": ["r²SCAN+rVV10 relaxation, perturbation theory with a field and Allen–Feldman sums in our DFT code (99 atoms): 548 s on 16 vCPUs (AMD EPYC)."]}